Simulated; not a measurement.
{"formula": "MnAl2O4", "space_group": "Fd-3m", "property": "surface energy and band edges", "of": {"face": "(1 0 0)", "terminations": ["half a plane of Mn, with 2 O at 0.89 Å beneath it as cut", "half a plane of Mn, with 2 O at 0.89 Å beneath it as cut"]}, "method": {"name": "r²SCAN+U (U = 1.7 eV on Mn) on a slab, with HSE06 for the band edges that are marked so", "program": "dft", "known_error": "Magnets with a gap are untested, and on ten faces of other crystals ionisation energies were on average 0.8 eV too low in r²SCAN and 0.4 eV off in HSE06, and up to 1.7 and 1.1 too low. No slab in those tests had a U."}, "notes": ["The slab was started in the crystal's magnetic order, and no other was tried at the face.", "The band edges are the crystal's own, and leave out the face's states in the gap, which either side may hold.", "The moments are sizes, for each element's outermost atoms, however deep those lie. Each is within a sphere whose radius is about 0.4 of its atom's shortest bond, so a change in that bond at the face changes the value by that alone.", "The cut leaves half of one plane on each side, and a face that ends in a whole plane can have very different values.", "The cut breaks 11.9 Al–O (1.93 Å) and 5.9 Mn–O (2.01 Å) bonds per nm², for the two new faces together.", "The slab's two sides end in the same planes, but their atoms may lie differently, so its energy and stress are their means, and any pair of numbers has one for each.", "With a U, the d or f electrons at a face may have several states, and no other was sought.", "The slab is bare and stoichiometric. A learned potential (PET-OMat) chose its cut and starting positions, from which r²SCAN+U relaxed it, with its middle held. A reconstruction may have been missed.", "The remaining notes are on the crystal's structure and ground state.", "In our tests on oxides of divalent Mn or Ni, the gap in r²SCAN with a U was mostly too narrow, by up to 1.8 eV.", "r²SCAN+U can choose the wrong magnetic order, or give one to a crystal that really has none."], "caution": "Some of these results are doubtful; see the notes after them.", "values": {"mean_surface_energy_J_per_m2": 1.49, "ionisation_energy_eV": [5.34, 5.0], "electron_affinity_eV": [1.66, 1.31], "ionisation_energy_hse06_eV": [5.93, 5.58], "electron_affinity_hse06_eV": [1.35, 0.99], "filled_surface_states_above_valence_top_eV": 1.03, "empty_surface_states_below_conduction_bottom_eV": 0.61, "mean_tensile_surface_stress_averaged_over_directions_N_per_m": 1.4, "outer_atoms_move_out_from_slab_middle_A": [{"Mn": -0.44}, {"Mn": -1.03}], "moment_within_spheres_of_topmost_atoms_μB": [{"Mn": 4.06}, {"Mn": 4.18}], "their_moment_within_spheres_in_the_crystal_μB": [{"Mn": 4.01}, {"Mn": 4.01}]}, "structure": {"origin_choice": 2, "cell": {"a": 8.209}, "sites": [["Mn", "8a", 0.125, 0.125, 0.125], ["Al", "16d", 0.5, 0.5, 0.5], ["O", "32e", 0.2665, 0.2665, 0.2665]], "relaxed_in": "r²SCAN+U (U = 1.7 eV on Mn)", "starting_structure": "a calculated one from the Materials Project", "slab": {"atoms": 140, "thickness_A": 20.5, "surface_cell": {"a": 5.8, "b": 11.61, "gamma": 90.0}}}, "ground_state": {"method": "r²SCAN+U", "program": "dft", "energy_above_hull_meV_per_atom": 0, "magnetic_order": "antiferromagnetic"}, "notes_on_the_results": {"notes": ["Relaxing forms new Mn–O bonds of 2.04 Å in place of severed ones.", "It moves Mn atoms by up to 1.8 Å, so the values are of a face that has rearranged, and may no longer end as it was cut.", "The surface stress isn't converged with thickness: a thinner slab gives 1.6 N/m."]}, "run_times": {"this_property": ["The learned potential PET-OMat, first guess at the structure, which DFT may not use (14 atoms): 9 s on 4 vCPUs (AMD EPYC).", "The learned potential PET-OMat, screening and relaxations of candidate slabs, 5 runs: from 81 s (at most 96 atoms, 1 face) to 6.5 min (at most 96 atoms, 6 faces) on 16 vCPUs (AMD EPYC), summing to 18 min.", "r²SCAN+U single point, 15 runs (spin-polarised): from 23 s (56 atoms, 6 k-points, cell with vacuum) to 17 min (84 atoms, 70 k-points, cell with vacuum) on 16 vCPUs (AMD EPYC), summing to 41 min.", "r²SCAN+U single point, 4 runs (spin-polarised): from 27 s (28 atoms, 48 k-points) to 30 s (14 atoms, 80 k-points) on 4 vCPUs (AMD EPYC), summing to 1.9 min.", "r²SCAN+U single point, 3 runs (spin-polarised, cell with vacuum): from 8.8 min (140 atoms, 50 k-points) to 10 min (112 atoms, 60 k-points) on 32 vCPUs (AMD EPYC), summing to 29 min.", "r²SCAN+U relaxation in a fixed cell, 4 runs (6 k-points, spin-polarised, cell with vacuum): from 32 s (56 atoms, 5 steps) to 5.2 min (140 atoms, 8 steps) on 16 vCPUs, summing to 9.4 min.", "r²SCAN+U single point with band energies, 2 runs (bands at 22 k-points, spin-polarised, cell with vacuum): 2.6 min (84 atoms, 12 k-points) and 7.4 min (140 atoms, 8 k-points) on 16 vCPUs (AMD EPYC).", "r²SCAN+U single point with band energies (14 atoms, 4×4×4 k-mesh, bands at 1 k-point, spin-polarised): 11 s on 4 vCPUs (AMD EPYC).", "HSE06 single point (14 atoms, 4×4×4 k-mesh, spin-polarised): 15 s on 16 vCPUs (Intel Xeon 6975P-C).", "HSE06 single point (84 atoms, 6 k-points, spin-polarised, cell with vacuum): 60 min on 32 vCPUs (AMD EPYC).", "HSE06 single point (56 atoms, 6 k-points, spin-polarised, cell with vacuum): 28 min on 16 vCPUs (AMD EPYC).", "Together these used 76 vCPU-hours.", "These runs were for 5 cuts of its faces together."]}}